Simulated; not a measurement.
{"formula": "V2OF5", "space_group": "P1", "property": "orbital make-up of the electronic states", "method": {"name": "r²SCAN+U (U = 1 eV on V), with Löwdin's projections of the states", "program": "our DFT code", "known_error": "In our tests on eleven compounds of Cr to Ni, VASP's U, which acts on other orbitals than our DFT code's, gave the d states 1 to 9 points more of the valence edge, in one made the lowest empty state another band's, and moved the d states' centre up by up to 0.4 eV and the anion's p down by up to 0.6 in the five where those were compared, while another choice of orbitals often changes a share by 10 to 60% of itself."}, "notes": ["Our DFT code projects the states on free atoms' orbitals, made orthogonal by Löwdin's method, and our own script averages over energy, so counts and shares are approximate.", "A shell's centre is the mean energy of the middle 80% of its filled states, over all its element's atoms, and its marks are the means around their 10% and 90% points. Its count includes its share of the bonds, so a formally empty shell has one too.", "What a shell has below the lowest energy that is counted, as in the 2s bands of N, O and F, is left out, so its count can be short.", "Energies are from the valence-band top, and states are counted down to −12 eV. A shell may have gaps between its marks, so its centre is a mean and needn't be a level. Weight in a distant band can pull a mark far out, and the centre too.", "The U lowers the filled states of the shell that it acts on and raises the empty ones, so these figures depend on its size.", "The shares of the highest filled and the lowest empty state are means over any states that are degenerate with them. Those within 0.3 eV can differ, since a flatter band nearby can outweigh that state.", "The rest of the states lies in shells that aren't named, such as most elements' outer s, or in no orbital, as between the atoms. Most metals' empty p shells aren't projected on, so their neighbours' counts and shares take in part of that weight.", "The remaining notes are on the crystal's structure and ground state.", "In our tests on five chlorides and bromides, the gap in r²SCAN with a U was up to 1.5 eV too narrow. We have tested no fluoride, whose gap may be several eV too narrow.", "r²SCAN+U can choose the wrong magnetic order, or give one to a crystal that really has none."], "caution": "The crystal's structure or ground state is in some doubt; see the notes after the results.", "values": {"filled_shells": {"V 3d": {"electrons_per_atom": 2.9, "centre_eV": -3.14, "lower_mark_eV": -6.6, "upper_mark_eV": -0.2}, "O 2p": {"electrons_per_atom": 4.6, "centre_eV": -3.9, "lower_mark_eV": -5.8, "upper_mark_eV": -2.9}, "F 2p": {"electrons_per_atom": 5.6, "centre_eV": -4.98, "lower_mark_eV": -6.7, "upper_mark_eV": -3.5}}, "shares_within_0.3_eV_of_the_valence_band_top_percent": {"V 3d": 80, "F 2p": 16, "O 2p": 2, "the rest": 2}, "shares_within_0.3_eV_of_the_conduction_band_bottom_percent": {"V 3d": 85, "F 2p": 10, "O 2p": 4, "the rest": 2}, "shares_of_the_highest_filled_state_percent": {"V 3d": 78, "F 2p": 18, "O 2p": 3, "the rest": 1}, "shares_of_the_lowest_empty_state_percent": {"V 3d": 84, "O 2p": 8, "F 2p": 7, "the rest": 2}, "other_spins_edge_below_the_valence_band_top_eV": 2.82, "other_spins_edge_above_the_conduction_band_bottom_eV": 1.06, "top_and_bottom_have_opposite_spins": false}, "structure": {"cell": {"a": 5.137, "b": 5.326, "c": 12.572, "alpha": 88.12, "beta": 89.51, "gamma": 61.28}, "sites": [["V", "1a", 0, 0, 0], ["V", "1a", 0.0073, 0.0062, 0.4883], ["V", "1a", 0.2976, 0.3724, 0.1596], ["V", "1a", 0.3248, 0.3466, 0.6648], ["V", "1a", 0.6417, 0.6897, 0.333], ["V", "1a", 0.6885, 0.6628, 0.821], ["O", "1a", 0.0941, 0.656, 0.0844], ["O", "1a", 0.2467, 0.8818, 0.3903], ["O", "1a", 0.9312, 0.5388, 0.7254], ["F", "1a", 0.064, 0.4758, 0.2861], ["F", "1a", 0.1288, 0.1323, 0.1195], ["F", "1a", 0.1874, 0.2234, 0.5468], ["F", "1a", 0.2582, 0.685, 0.5854], ["F", "1a", 0.387, 0.8237, 0.9413], ["F", "1a", 0.3938, 0.0069, 0.7453], ["F", "1a", 0.4619, 0.4734, 0.7838], ["F", "1a", 0.542, 0.5281, 0.2167], ["F", "1a", 0.5826, 0.0137, 0.2486], ["F", "1a", 0.6034, 0.1868, 0.0534], ["F", "1a", 0.7106, 0.3528, 0.4174], ["F", "1a", 0.7364, 0.1431, 0.6116], ["F", "1a", 0.7777, 0.8183, 0.4513], ["F", "1a", 0.8486, 0.8959, 0.8807], ["F", "1a", 0.9141, 0.3657, 0.9243]], "relaxed_in": "r²SCAN+U (U = 1 eV on V)", "starting_structure": "a calculated one from the Materials Project"}, "ground_state": {"method": "r²SCAN+U", "program": "our DFT code", "energy_above_hull_meV_per_atom": 0, "magnetic_order": "ferromagnetic", "kind_of_order_is_decided_in_this_method": false}, "notes_on_the_results": {"notes": ["The remaining notes are on the crystal's structure and ground state.", "The magnetic order is undecided, since the lowest states are too close to rank with confidence.", "The gap depends on the order: in r²SCAN+U and on the same k-points, another state, with a net moment of 1.0 μB per formula unit, has a gap that is 0.12 eV wider.", "The electrons with a U may settle in several states, and this is the lowest that a search found in this cell."]}, "run_times": {"this_property": ["Our DFT code, r²SCAN+U single point with density of states (24 atoms, 108 k-points, 720-point k-mesh for the density of states, spin-polarised): 5.5 min on 16 vCPUs (AMD EPYC)."]}}